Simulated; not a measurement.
{"series": "on α-cristobalite SiO₂(101) with 4.9 single silanols per nm²: first M(OMe)₃ binds at O–H and loses OMe as MeOH; and in this step H₂O replaces the grafted group's OMe with OH, releasing MeOH", "what_changes": "the central atom M", "about": "These values are gathered from the members' own records, and the series may have further members that aren't given here. A pair of members is compared in the methods that have both. The methods disagree on it if two put it in opposite orders, each by more than any stated margin, and it's otherwise too close to tell if one is within that margin. Signs are counted likewise. A percentage is null where the mean size is within the margin. Agreement between methods doesn't show that they're right.", "quantities": [{"quantity": "the barrier from the lowest earlier minimum on the surface to the saddle, in eV", "methods_and_checks": ["Plane-wave PAW DFT on slabs in VASP 6.6.1, with no zero-point terms. A learned potential proposed the structures, r²SCAN+rVV10 converged them, and any other method is a single point on those. This sort of step missed our check against measurements. Against 4 measured apparent activation energies, of silanes with silica's OH and of water with Al–CH₃, with zero-point terms added, r²SCAN+rVV10 was off by 0.27 eV on average (31% of their mean size), and too low in 2. On the same structures the error was 0.26 eV (30%) in HSE06-D3(BJ), 0.28 eV (33%) in rev-vdW-DF2, 0.48 eV (56%) in RPBE. Of 5 differences over 0.3 eV between those cases, r²SCAN+rVV10 had the right sign in 3, and was off by 0.45 eV (55%) on average. One reference was measured in supercritical CO₂, and one is our slope through two measured rates. No barrier of a metal precursor, or on a nitride, was checked. As a rough test of energies, one molecule's ligand exchanges in r²SCAN+rVV10 released this share of a whole cycle's measured heat, which includes the film's condensation: 72% for Al₂O₃. These checks, and any counts of repeated searches, are from calculations in our DFT code, another code. On our DFT code's structures for 81 cases, VASP's barriers and energies differed from that code's by a mean 0.016 eV in r²SCAN+rVV10 (1.4% of their mean size), by 0.009 eV or less in HSE06-D3(BJ) and RPBE (under 1%), and by 0.031 eV in rev-vdW-DF2 (3%). In the 38 quickest of 64 cases that were repeated whole, r²SCAN+rVV10's values differed by a median 0.013 eV (1%). But three of those searches ended with another path or site, and had values up to fourfold, or 1.5 eV, apart. RPBE has no dispersion term, so can put a state that dispersion binds, as it does a large adsorbed molecule, far too high. The methods' agreement is therefore also counted without it. A value “on a cluster” is a hybrid's on the slab, corrected to the named method on a cluster that is cut from it, and so isn't independent of that hybrid's."], "members": [{"member": "Al", "note": "Its own record lists a doubt. Its largest rise ends at a product far above its lowest.", "r²SCAN+rVV10": 0.36, "CCSD(T) on a cluster": 0.44, "HSE06-D3(BJ)": 0.36, "rev-vdW-DF2": 0.36, "RPBE": 0.24, "ωB97M-V on a cluster": 0.44}, {"member": "B", "note": "Its own record lists a doubt.", "r²SCAN+rVV10": 0.79, "CCSD(T) on a cluster": 1.02, "HSE06-D3(BJ)": 0.9, "rev-vdW-DF2": 0.77, "RPBE": 0.97, "ωB97M-V on a cluster": 1.02}], "agreement": {"margin": 0.03, "all methods but CCSD(T) on a cluster and RPBE and ωB97M-V on a cluster": {"on_each_member's_sign": {"agree": 2, "disagree": 0}, "on_each_pair's_order": {"agree": 1, "disagree": 0}}, "all methods": {"on_each_member's_sign": {"agree": 2, "disagree": 0}, "on_each_pair's_order": {"agree": 1, "disagree": 0}}, "HSE06-D3(BJ) against r²SCAN+rVV10": {"on_each_member's_sign": {"agree": 2, "disagree": 0}, "on_each_pair's_order": {"agree": 1, "disagree": 0}, "mean_difference": 0.055, "mean_absolute_difference_as_percent_of_the_mean_size": 9.6, "mean_absolute_difference_in_changes_between_members_as_percent_of_their_mean_size": 25.6}, "rev-vdW-DF2 against r²SCAN+rVV10": {"on_each_member's_sign": {"agree": 2, "disagree": 0}, "on_each_pair's_order": {"agree": 1, "disagree": 0}, "mean_difference": -0.01, "mean_absolute_difference_as_percent_of_the_mean_size": 1.7, "mean_absolute_difference_in_changes_between_members_as_percent_of_their_mean_size": 4.7}, "CCSD(T) on a cluster against r²SCAN+rVV10": {"on_each_member's_sign": {"agree": 2, "disagree": 0}, "on_each_pair's_order": {"agree": 1, "disagree": 0}, "mean_difference": 0.155, "mean_absolute_difference_as_percent_of_the_mean_size": 27.0, "mean_absolute_difference_in_changes_between_members_as_percent_of_their_mean_size": 34.9}, "RPBE against r²SCAN+rVV10": {"on_each_member's_sign": {"agree": 2, "disagree": 0}, "on_each_pair's_order": {"agree": 1, "disagree": 0}, "mean_difference": 0.03, "mean_absolute_difference_as_percent_of_the_mean_size": 26.1, "mean_absolute_difference_in_changes_between_members_as_percent_of_their_mean_size": 69.8}, "ωB97M-V on a cluster against r²SCAN+rVV10": {"on_each_member's_sign": {"agree": 2, "disagree": 0}, "on_each_pair's_order": {"agree": 1, "disagree": 0}, "mean_difference": 0.155, "mean_absolute_difference_as_percent_of_the_mean_size": 27.0, "mean_absolute_difference_in_changes_between_members_as_percent_of_their_mean_size": 34.9}}}, {"quantity": "the largest rise on the whole way from the reactants to the products, any desorption included, in eV", "methods_and_checks": ["Plane-wave PAW DFT on slabs in VASP 6.6.1, with no zero-point terms. A learned potential proposed the structures, r²SCAN+rVV10 converged them, and any other method is a single point on those. This sort of step missed our check against measurements. Against 4 measured apparent activation energies, of silanes with silica's OH and of water with Al–CH₃, with zero-point terms added, r²SCAN+rVV10 was off by 0.27 eV on average (31% of their mean size), and too low in 2. On the same structures the error was 0.26 eV (30%) in HSE06-D3(BJ), 0.28 eV (33%) in rev-vdW-DF2, 0.48 eV (56%) in RPBE. Of 5 differences over 0.3 eV between those cases, r²SCAN+rVV10 had the right sign in 3, and was off by 0.45 eV (55%) on average. One reference was measured in supercritical CO₂, and one is our slope through two measured rates. No barrier of a metal precursor, or on a nitride, was checked. As a rough test of energies, one molecule's ligand exchanges in r²SCAN+rVV10 released this share of a whole cycle's measured heat, which includes the film's condensation: 72% for Al₂O₃. These checks, and any counts of repeated searches, are from calculations in our DFT code, another code. On our DFT code's structures for 81 cases, VASP's barriers and energies differed from that code's by a mean 0.016 eV in r²SCAN+rVV10 (1.4% of their mean size), by 0.009 eV or less in HSE06-D3(BJ) and RPBE (under 1%), and by 0.031 eV in rev-vdW-DF2 (3%). In the 38 quickest of 64 cases that were repeated whole, r²SCAN+rVV10's values differed by a median 0.013 eV (1%). But three of those searches ended with another path or site, and had values up to fourfold, or 1.5 eV, apart. RPBE has no dispersion term, so can put a state that dispersion binds, as it does a large adsorbed molecule, far too high. The methods' agreement is therefore also counted without it. A value “on a cluster” is a hybrid's on the slab, corrected to the named method on a cluster that is cut from it, and so isn't independent of that hybrid's."], "members": [{"member": "Al", "note": "Its own record lists a doubt. Its largest rise ends at a product far above its lowest.", "r²SCAN+rVV10": 2.2, "CCSD(T) on a cluster": 2.03, "HSE06-D3(BJ)": 2.03, "rev-vdW-DF2": 2.04, "RPBE": 1.28, "ωB97M-V on a cluster": 2.03}, {"member": "B", "note": "Its own record lists a doubt.", "r²SCAN+rVV10": 1.09, "CCSD(T) on a cluster": 1.09, "HSE06-D3(BJ)": 1.03, "rev-vdW-DF2": 1.06, "RPBE": 0.97, "ωB97M-V on a cluster": 1.09}], "agreement": {"margin": 0.03, "all methods but CCSD(T) on a cluster and RPBE and ωB97M-V on a cluster": {"on_each_member's_sign": {"agree": 2, "disagree": 0}, "on_each_pair's_order": {"agree": 1, "disagree": 0}}, "all methods": {"on_each_member's_sign": {"agree": 2, "disagree": 0}, "on_each_pair's_order": {"agree": 1, "disagree": 0}}, "HSE06-D3(BJ) against r²SCAN+rVV10": {"on_each_member's_sign": {"agree": 2, "disagree": 0}, "on_each_pair's_order": {"agree": 1, "disagree": 0}, "mean_difference": -0.115, "mean_absolute_difference_as_percent_of_the_mean_size": 7.0, "mean_absolute_difference_in_changes_between_members_as_percent_of_their_mean_size": 9.9}, "rev-vdW-DF2 against r²SCAN+rVV10": {"on_each_member's_sign": {"agree": 2, "disagree": 0}, "on_each_pair's_order": {"agree": 1, "disagree": 0}, "mean_difference": -0.095, "mean_absolute_difference_as_percent_of_the_mean_size": 5.8, "mean_absolute_difference_in_changes_between_members_as_percent_of_their_mean_size": 11.7}, "CCSD(T) on a cluster against r²SCAN+rVV10": {"on_each_member's_sign": {"agree": 2, "disagree": 0}, "on_each_pair's_order": {"agree": 1, "disagree": 0}, "mean_difference": -0.085, "mean_absolute_difference_as_percent_of_the_mean_size": 5.2, "mean_absolute_difference_in_changes_between_members_as_percent_of_their_mean_size": 15.3}, "RPBE against r²SCAN+rVV10": {"on_each_member's_sign": {"agree": 2, "disagree": 0}, "on_each_pair's_order": {"agree": 1, "disagree": 0}, "mean_difference": -0.52, "mean_absolute_difference_as_percent_of_the_mean_size": 31.6, "mean_absolute_difference_in_changes_between_members_as_percent_of_their_mean_size": 72.1}, "ωB97M-V on a cluster against r²SCAN+rVV10": {"on_each_member's_sign": {"agree": 2, "disagree": 0}, "on_each_pair's_order": {"agree": 1, "disagree": 0}, "mean_difference": -0.085, "mean_absolute_difference_as_percent_of_the_mean_size": 5.2, "mean_absolute_difference_in_changes_between_members_as_percent_of_their_mean_size": 15.3}}}, {"quantity": "the saddle's energy from the gas, in eV", "methods_and_checks": ["Plane-wave PAW DFT on slabs in VASP 6.6.1, with no zero-point terms. A learned potential proposed the structures, r²SCAN+rVV10 converged them, and any other method is a single point on those. This sort of step missed our check against measurements. Against 4 measured apparent activation energies, of silanes with silica's OH and of water with Al–CH₃, with zero-point terms added, r²SCAN+rVV10 was off by 0.27 eV on average (31% of their mean size), and too low in 2. On the same structures the error was 0.26 eV (30%) in HSE06-D3(BJ), 0.28 eV (33%) in rev-vdW-DF2, 0.48 eV (56%) in RPBE. Of 5 differences over 0.3 eV between those cases, r²SCAN+rVV10 had the right sign in 3, and was off by 0.45 eV (55%) on average. One reference was measured in supercritical CO₂, and one is our slope through two measured rates. No barrier of a metal precursor, or on a nitride, was checked. As a rough test of energies, one molecule's ligand exchanges in r²SCAN+rVV10 released this share of a whole cycle's measured heat, which includes the film's condensation: 72% for Al₂O₃. These checks, and any counts of repeated searches, are from calculations in our DFT code, another code. On our DFT code's structures for 81 cases, VASP's barriers and energies differed from that code's by a mean 0.016 eV in r²SCAN+rVV10 (1.4% of their mean size), by 0.009 eV or less in HSE06-D3(BJ) and RPBE (under 1%), and by 0.031 eV in rev-vdW-DF2 (3%). In the 38 quickest of 64 cases that were repeated whole, r²SCAN+rVV10's values differed by a median 0.013 eV (1%). But three of those searches ended with another path or site, and had values up to fourfold, or 1.5 eV, apart. RPBE has no dispersion term, so can put a state that dispersion binds, as it does a large adsorbed molecule, far too high. The methods' agreement is therefore also counted without it. A value “on a cluster” is a hybrid's on the slab, corrected to the named method on a cluster that is cut from it, and so isn't independent of that hybrid's."], "members": [{"member": "Al", "note": "Its own record lists a doubt. Its largest rise ends at a product far above its lowest.", "r²SCAN+rVV10": -0.72, "CCSD(T) on a cluster": -0.46, "HSE06-D3(BJ)": -0.62, "rev-vdW-DF2": -0.64, "RPBE": -0.34, "ωB97M-V on a cluster": -0.48}, {"member": "B", "note": "Its own record lists a doubt.", "r²SCAN+rVV10": 0.02, "CCSD(T) on a cluster": 0.28, "HSE06-D3(BJ)": 0.16, "rev-vdW-DF2": 0.06, "RPBE": 0.6, "ωB97M-V on a cluster": 0.27}], "agreement": {"margin": 0.03, "all methods but CCSD(T) on a cluster and RPBE and ωB97M-V on a cluster": {"on_each_member's_sign": {"agree": 1, "disagree": 0, "too_close_to_tell": 1}, "on_each_pair's_order": {"agree": 1, "disagree": 0}}, "all methods": {"on_each_member's_sign": {"agree": 1, "disagree": 0, "too_close_to_tell": 1}, "on_each_pair's_order": {"agree": 1, "disagree": 0}}, "HSE06-D3(BJ) against r²SCAN+rVV10": {"on_each_member's_sign": {"agree": 1, "disagree": 0, "too_close_to_tell": 1}, "on_each_pair's_order": {"agree": 1, "disagree": 0}, "mean_difference": 0.12, "mean_absolute_difference_as_percent_of_the_mean_size": 32.4, "mean_absolute_difference_in_changes_between_members_as_percent_of_their_mean_size": 5.4}, "rev-vdW-DF2 against r²SCAN+rVV10": {"on_each_member's_sign": {"agree": 1, "disagree": 0, "too_close_to_tell": 1}, "on_each_pair's_order": {"agree": 1, "disagree": 0}, "mean_difference": 0.06, "mean_absolute_difference_as_percent_of_the_mean_size": 16.2, "mean_absolute_difference_in_changes_between_members_as_percent_of_their_mean_size": 5.4}, "CCSD(T) on a cluster against r²SCAN+rVV10": {"on_each_member's_sign": {"agree": 1, "disagree": 0, "too_close_to_tell": 1}, "on_each_pair's_order": {"agree": 1, "disagree": 0}, "mean_difference": 0.26, "mean_absolute_difference_as_percent_of_the_mean_size": 70.3, "mean_absolute_difference_in_changes_between_members_as_percent_of_their_mean_size": 0.0}, "RPBE against r²SCAN+rVV10": {"on_each_member's_sign": {"agree": 1, "disagree": 0, "too_close_to_tell": 1}, "on_each_pair's_order": {"agree": 1, "disagree": 0}, "mean_difference": 0.48, "mean_absolute_difference_as_percent_of_the_mean_size": 129.7, "mean_absolute_difference_in_changes_between_members_as_percent_of_their_mean_size": 27.0}, "ωB97M-V on a cluster against r²SCAN+rVV10": {"on_each_member's_sign": {"agree": 1, "disagree": 0, "too_close_to_tell": 1}, "on_each_pair's_order": {"agree": 1, "disagree": 0}, "mean_difference": 0.245, "mean_absolute_difference_as_percent_of_the_mean_size": 66.2, "mean_absolute_difference_in_changes_between_members_as_percent_of_their_mean_size": 1.4}}}, {"quantity": "the adsorption energy, in eV", "methods_and_checks": ["Plane-wave PAW DFT on slabs in VASP 6.6.1, with no zero-point terms. A learned potential proposed the structures, r²SCAN+rVV10 converged them, and any other method is a single point on those. This sort of step missed our check against measurements. Against 4 measured apparent activation energies, of silanes with silica's OH and of water with Al–CH₃, with zero-point terms added, r²SCAN+rVV10 was off by 0.27 eV on average (31% of their mean size), and too low in 2. On the same structures the error was 0.26 eV (30%) in HSE06-D3(BJ), 0.28 eV (33%) in rev-vdW-DF2, 0.48 eV (56%) in RPBE. Of 5 differences over 0.3 eV between those cases, r²SCAN+rVV10 had the right sign in 3, and was off by 0.45 eV (55%) on average. One reference was measured in supercritical CO₂, and one is our slope through two measured rates. No barrier of a metal precursor, or on a nitride, was checked. As a rough test of energies, one molecule's ligand exchanges in r²SCAN+rVV10 released this share of a whole cycle's measured heat, which includes the film's condensation: 72% for Al₂O₃. These checks, and any counts of repeated searches, are from calculations in our DFT code, another code. On our DFT code's structures for 81 cases, VASP's barriers and energies differed from that code's by a mean 0.016 eV in r²SCAN+rVV10 (1.4% of their mean size), by 0.009 eV or less in HSE06-D3(BJ) and RPBE (under 1%), and by 0.031 eV in rev-vdW-DF2 (3%). In the 38 quickest of 64 cases that were repeated whole, r²SCAN+rVV10's values differed by a median 0.013 eV (1%). But three of those searches ended with another path or site, and had values up to fourfold, or 1.5 eV, apart. RPBE has no dispersion term, so can put a state that dispersion binds, as it does a large adsorbed molecule, far too high. The methods' agreement is therefore also counted without it. A value “on a cluster” is a hybrid's on the slab, corrected to the named method on a cluster that is cut from it, and so isn't independent of that hybrid's."], "members": [{"member": "Al", "note": "Its own record lists a doubt. Its largest rise ends at a product far above its lowest.", "r²SCAN+rVV10": -1.08, "CCSD(T) on a cluster": -0.9, "HSE06-D3(BJ)": -0.98, "rev-vdW-DF2": -1.0, "RPBE": -0.58, "ωB97M-V on a cluster": -0.92}, {"member": "B", "note": "Its own record lists a doubt.", "r²SCAN+rVV10": -0.77, "CCSD(T) on a cluster": -0.74, "HSE06-D3(BJ)": -0.74, "rev-vdW-DF2": -0.7, "RPBE": -0.38, "ωB97M-V on a cluster": -0.74}], "agreement": {"margin": 0.03, "all methods but CCSD(T) on a cluster and RPBE and ωB97M-V on a cluster": {"on_each_member's_sign": {"agree": 2, "disagree": 0}, "on_each_pair's_order": {"agree": 1, "disagree": 0}}, "all methods": {"on_each_member's_sign": {"agree": 2, "disagree": 0}, "on_each_pair's_order": {"agree": 1, "disagree": 0}}, "HSE06-D3(BJ) against r²SCAN+rVV10": {"on_each_member's_sign": {"agree": 2, "disagree": 0}, "on_each_pair's_order": {"agree": 1, "disagree": 0}, "mean_difference": 0.065, "mean_absolute_difference_as_percent_of_the_mean_size": 7.0, "mean_absolute_difference_in_changes_between_members_as_percent_of_their_mean_size": 22.6}, "rev-vdW-DF2 against r²SCAN+rVV10": {"on_each_member's_sign": {"agree": 2, "disagree": 0}, "on_each_pair's_order": {"agree": 1, "disagree": 0}, "mean_difference": 0.075, "mean_absolute_difference_as_percent_of_the_mean_size": 8.1, "mean_absolute_difference_in_changes_between_members_as_percent_of_their_mean_size": 3.2}, "CCSD(T) on a cluster against r²SCAN+rVV10": {"on_each_member's_sign": {"agree": 2, "disagree": 0}, "on_each_pair's_order": {"agree": 1, "disagree": 0}, "mean_difference": 0.105, "mean_absolute_difference_as_percent_of_the_mean_size": 11.4, "mean_absolute_difference_in_changes_between_members_as_percent_of_their_mean_size": 48.4}, "RPBE against r²SCAN+rVV10": {"on_each_member's_sign": {"agree": 2, "disagree": 0}, "on_each_pair's_order": {"agree": 1, "disagree": 0}, "mean_difference": 0.445, "mean_absolute_difference_as_percent_of_the_mean_size": 48.1, "mean_absolute_difference_in_changes_between_members_as_percent_of_their_mean_size": 35.5}, "ωB97M-V on a cluster against r²SCAN+rVV10": {"on_each_member's_sign": {"agree": 2, "disagree": 0}, "on_each_pair's_order": {"agree": 1, "disagree": 0}, "mean_difference": 0.095, "mean_absolute_difference_as_percent_of_the_mean_size": 10.3, "mean_absolute_difference_in_changes_between_members_as_percent_of_their_mean_size": 41.9}}}, {"quantity": "the reaction energy, in eV", "methods_and_checks": ["Plane-wave PAW DFT on slabs in VASP 6.6.1, with no zero-point terms. A learned potential proposed the structures, r²SCAN+rVV10 converged them, and any other method is a single point on those. This sort of step missed our check against measurements. Against 4 measured apparent activation energies, of silanes with silica's OH and of water with Al–CH₃, with zero-point terms added, r²SCAN+rVV10 was off by 0.27 eV on average (31% of their mean size), and too low in 2. On the same structures the error was 0.26 eV (30%) in HSE06-D3(BJ), 0.28 eV (33%) in rev-vdW-DF2, 0.48 eV (56%) in RPBE. Of 5 differences over 0.3 eV between those cases, r²SCAN+rVV10 had the right sign in 3, and was off by 0.45 eV (55%) on average. One reference was measured in supercritical CO₂, and one is our slope through two measured rates. No barrier of a metal precursor, or on a nitride, was checked. As a rough test of energies, one molecule's ligand exchanges in r²SCAN+rVV10 released this share of a whole cycle's measured heat, which includes the film's condensation: 72% for Al₂O₃. These checks, and any counts of repeated searches, are from calculations in our DFT code, another code. On our DFT code's structures for 81 cases, VASP's barriers and energies differed from that code's by a mean 0.016 eV in r²SCAN+rVV10 (1.4% of their mean size), by 0.009 eV or less in HSE06-D3(BJ) and RPBE (under 1%), and by 0.031 eV in rev-vdW-DF2 (3%). In the 38 quickest of 64 cases that were repeated whole, r²SCAN+rVV10's values differed by a median 0.013 eV (1%). But three of those searches ended with another path or site, and had values up to fourfold, or 1.5 eV, apart. RPBE has no dispersion term, so can put a state that dispersion binds, as it does a large adsorbed molecule, far too high. The methods' agreement is therefore also counted without it. A value “on a cluster” is a hybrid's on the slab, corrected to the named method on a cluster that is cut from it, and so isn't independent of that hybrid's."], "members": [{"member": "Al", "note": "Its own record lists a doubt. Its largest rise ends at a product far above its lowest.", "r²SCAN+rVV10": -0.03, "HSE06-D3(BJ)": 0.0, "rev-vdW-DF2": 0.0, "RPBE": -0.08}, {"member": "B", "note": "Its own record lists a doubt.", "r²SCAN+rVV10": 0.03, "HSE06-D3(BJ)": 0.04, "rev-vdW-DF2": 0.07, "RPBE": -0.08}], "agreement": {"margin": 0.03, "all methods but RPBE": {"on_each_member's_sign": {"agree": 0, "disagree": 0, "too_close_to_tell": 2}, "on_each_pair's_order": {"agree": 1, "disagree": 0}}, "all methods": {"on_each_member's_sign": {"agree": 0, "disagree": 1, "too_close_to_tell": 1}, "on_each_pair's_order": {"agree": 0, "disagree": 0, "too_close_to_tell": 1}}, "HSE06-D3(BJ) against r²SCAN+rVV10": {"on_each_member's_sign": {"agree": 0, "disagree": 0, "too_close_to_tell": 2}, "on_each_pair's_order": {"agree": 1, "disagree": 0}, "mean_difference": 0.02, "mean_absolute_difference_as_percent_of_the_mean_size": null, "mean_absolute_difference_in_changes_between_members_as_percent_of_their_mean_size": 33.3}, "rev-vdW-DF2 against r²SCAN+rVV10": {"on_each_member's_sign": {"agree": 0, "disagree": 0, "too_close_to_tell": 2}, "on_each_pair's_order": {"agree": 1, "disagree": 0}, "mean_difference": 0.035, "mean_absolute_difference_as_percent_of_the_mean_size": null, "mean_absolute_difference_in_changes_between_members_as_percent_of_their_mean_size": 16.7}, "RPBE against r²SCAN+rVV10": {"on_each_member's_sign": {"agree": 0, "disagree": 0, "too_close_to_tell": 2}, "on_each_pair's_order": {"agree": 0, "disagree": 0, "too_close_to_tell": 1}, "mean_difference": -0.08, "mean_absolute_difference_as_percent_of_the_mean_size": null, "mean_absolute_difference_in_changes_between_members_as_percent_of_their_mean_size": 100.0}}}]}